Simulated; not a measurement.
{"formula": "TlCuZrF7", "space_group": "Cmcm", "property": "band gap", "method": {"name": "HSE06, without phonons or spin–orbit coupling, but for the values that name the coupling", "program": "dft", "known_error": "In our tests on 44 magnetic insulators of 3d metals, HSE06 missed the measured gap, mostly an edge of absorption, by 0.7 eV on average, and was usually too wide."}, "notes": ["Whether the gap is direct is judged in the zone of the magnetic cell, which is twice as large as the crystal's primitive cell and folds its bands.", "Excitations within a partly filled d shell can absorb light far below this gap.", "That is with the moments along c, and is only an estimate, since a magnet's band edges may be other states in the two methods.", "The remaining notes are on the crystal's structure and ground state.", "r²SCAN can choose the wrong magnetic order, or give one to a crystal that really has none."], "structure": {"cell": {"a": 6.41, "b": 11.618, "c": 7.927}, "sites": [["Tl", "4a", 0, 0, 0], ["Cu", "4c", 0, 0.3195, 0.25], ["Zr", "4c", 0, 0.6812, 0.25], ["F", "4c", 0, 0.5069, 0.25], ["F", "8f", 0, 0.3066, 0.0066], ["F", "8g", 0.1967, 0.8342, 0.25], ["F", "8g", 0.1962, 0.1341, 0.25]], "relaxed_in": "r²SCAN", "starting_structure": "a calculated one from the Open Quantum Materials Database"}, "values": {"band_gap_eV": 4.15, "gap_type": "direct", "least_direct_gap_eV": 4.15, "band_gap_with_spin_orbit_eV": 4.14, "sizes_of_the_largest_moments_within_atomic_spheres_μB": {"Cu": 0.85}}, "ground_state": {"method": "r²SCAN", "program": "dft", "energy_above_hull_meV_per_atom": 34, "band_gap_eV": 1.37, "band_gap_with_spin_orbit_eV": 1.36, "magnetic_order": "antiferromagnetic"}, "notes_on_the_results": {"notes": ["The gap with spin–orbit coupling is HSE06's, less the 0.01 eV that the coupling takes from the gap in r²SCAN on this structure."]}, "run_times": {"this_property": ["HSE06 single point with band energies (40 atoms, 18 k-points, bands at 6 k-points, spin-polarised): 58 s on 32 vCPUs (AMD EPYC)."]}}